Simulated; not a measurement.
{"formula": "RbSO4F", "space_group": "P-1", "property": "electric field gradients and quadrupole couplings", "method": {"name": "r²SCAN", "program": "dft", "known_error": "In our tests on 74 crystals, 83 quadrupole couplings of various elements lay typically 10% from the measured ones, and within 25% four times in five, though small ones can be far off."}, "notes": ["The gradients are for atoms at rest. Vzz is the tensor's principal value of largest size. A coupling is the size of eQVzz/h, for the isotope's tabulated quadrupole moment Q (Stone, IAEA, INDC(NDS)-0833, 2021). A site's number counts its element's sites in the structure's order.", "The remaining notes are on the crystal's structure and ground state.", "The gap in r²SCAN is typically 20 to 30% too narrow, by our tests."], "values": {"sites": {"Rb": {"Vzz_1e21_V_per_m2": -2.02, "asymmetry": 0.8, "Vzz_axis": "at 16° to its shortest bond (to O)", "isotope": "87Rb", "quadrupole_coupling_size_MHz": 6.53, "highest_NQR_line_MHz": 3.6}, "S": {"Vzz_1e21_V_per_m2": 7.78, "asymmetry": 0.02, "isotope": "33S", "quadrupole_coupling_size_MHz": 13.1, "highest_NQR_line_MHz": 6.53}, "O1": {"Vzz_1e21_V_per_m2": 12.6, "asymmetry": 0.35, "isotope": "17O", "quadrupole_coupling_size_MHz": 7.78, "highest_NQR_line_MHz": 2.28}, "O2": {"Vzz_1e21_V_per_m2": 12.5, "asymmetry": 0.34, "isotope": "17O", "quadrupole_coupling_size_MHz": 7.74, "highest_NQR_line_MHz": 2.27}, "O3": {"Vzz_1e21_V_per_m2": 11.8, "asymmetry": 0.56, "isotope": "17O", "quadrupole_coupling_size_MHz": 7.31, "highest_NQR_line_MHz": 2.08}, "O4": {"Vzz_1e21_V_per_m2": 34.2, "asymmetry": 0.75, "isotope": "17O", "quadrupole_coupling_size_MHz": 21.2, "highest_NQR_line_MHz": 5.83}, "F": {"Vzz_1e21_V_per_m2": 47.7, "asymmetry": 0.03}}}, "structure": {"cell": {"a": 5.497, "b": 5.559, "c": 7.539, "alpha": 100.77, "beta": 105.89, "gamma": 93.71}, "sites": [["Rb", "2i", 0.1065, 0.3406, 0.2413], ["S", "2i", 0.3829, 0.225, 0.7887], ["O", "2i", 0.1652, 0.181, 0.8557], ["O", "2i", 0.3439, 0.3786, 0.6508], ["O", "2i", 0.369, 0.7305, 0.073], ["O", "2i", 0.4311, 0.9491, 0.68], ["F", "2i", 0.2046, 0.8539, 0.5213]], "relaxed_in": "r²SCAN", "starting_structure": "a calculated one from the Materials Project"}, "ground_state": {"method": "r²SCAN", "program": "dft", "energy_above_hull_meV_per_atom": 287, "magnetic_order": "none"}, "run_times": {"this_property": ["r²SCAN single point with electric field gradients (14 atoms, 210 k-points): 7 s on 16 vCPUs (AMD EPYC)."]}}